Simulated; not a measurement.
{"formula": "Cu3NbTe2S2", "space_group": "Cmm2", "property": "electric field gradients and quadrupole couplings", "method": {"name": "r²SCAN", "program": "dft", "known_error": "In our tests on 74 crystals, 83 quadrupole couplings of various elements lay typically 10% from the measured ones, and within 25% four times in five, though small ones can be far off."}, "notes": ["The gradients are for atoms at rest. Vzz is the tensor's principal value of largest size. A coupling is the size of eQVzz/h, for the isotope's tabulated quadrupole moment Q (Stone, IAEA, INDC(NDS)-0833, 2021). A site's number counts its element's sites in the structure's order.", "Spin–orbit coupling is left out, which can move the gradients at and beside Te. In our tests it moved some heavy elements' by next to nothing, and Bi's in Bi₂Se₃ by over half.", "The remaining notes are on the crystal's structure and ground state.", "r²SCAN puts Cu's and Ag's filled d levels too high, so such a compound's gap is typically 0.6 to 1.1 eV too narrow, and can close."], "structure": {"cell": {"a": 7.96, "b": 8.292, "c": 5.693}, "sites": [["Cu", "2a", 0, 0, 0], ["Cu", "4c", 0.25, 0.25, 0.467], ["Nb", "2a", 0, 0, 0.4872], ["Te", "4d", 0.2726, 0, 0.7507], ["S", "4e", 0, 0.2266, 0.2506]], "relaxed_in": "r²SCAN", "starting_structure": "a calculated one, made by putting other elements into a structure from the Materials Project or the Crystallography Open Database and relaxing it with the learned potential PET-OMat"}, "values": {"sites": {"Cu1": {"Vzz_1e21_V_per_m2": -1.68, "asymmetry": 0.38, "Vzz_axis": "along c", "isotope": "63Cu", "quadrupole_coupling_size_MHz": 8.94, "highest_NQR_line_MHz": 4.58}, "Cu2": {"Vzz_1e21_V_per_m2": -1.52, "asymmetry": 0.06, "Vzz_axis": "at 47° to its shortest bond (to S)", "isotope": "63Cu", "quadrupole_coupling_size_MHz": 8.1, "highest_NQR_line_MHz": 4.05}, "Nb": {"Vzz_1e21_V_per_m2": 2.11, "asymmetry": 0.35, "isotope": "93Nb", "quadrupole_coupling_size_MHz": 16.3, "highest_NQR_line_MHz": 2.69}, "Te": {"Vzz_1e21_V_per_m2": -8.58, "asymmetry": 0.31}, "S": {"Vzz_1e21_V_per_m2": -4.8, "asymmetry": 0.08, "isotope": "33S", "quadrupole_coupling_size_MHz": 8.06, "highest_NQR_line_MHz": 4.03}}}, "ground_state": {"method": "r²SCAN", "program": "dft", "energy_above_hull_meV_per_atom": 15, "magnetic_order": "none"}, "notes_on_the_results": {"notes": ["By Löwdin's projections, Cu1's d orbitals hold 9.75 electrons, and dxy + dx²−y² − (dxz + dyz)/2 − dz² is +0.03, with z along the axis of Vzz; Cu2's d orbitals hold 9.75 electrons, and dxy + dx²−y² − (dxz + dyz)/2 − dz² is +0.03, with z along the axis of Vzz. These counts move charge from anions to cations, so they compare only between sites with like neighbours, and to about 0.03 electron. A positive imbalance makes Vzz more positive, but uneven p orbitals, which aren't counted, often outweigh it."]}, "run_times": {"this_property": ["r²SCAN single point with electric field gradients (8 atoms, 200 k-points): 22 s on 4 vCPUs (AMD EPYC).", "r²SCAN single point (8 atoms, 200 k-points): 27 s on 4 vCPUs (AMD EPYC).", "Together these used 3.3 vCPU-minutes."]}}